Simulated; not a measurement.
{"formula": "La4P3O4", "space_group": "Amm2", "property": "optical response and colour of a metal", "method": {"name": "r²SCAN", "program": "dft", "known_error": "In our tests on 21 metals, its reflectance near 633 nm missed the measured one by 4 percentage points in the median, but by 19 to 28 in copper, TiN and AuAl₂, and in an earlier test by 38 in VN."}, "notes": ["The spectrum is that of independent particles, without local fields or spin–orbit coupling. The free electrons' damping isn't calculated, but taken as 0.1 eV. The transitions between bands are smeared by 0.1 eV, and their lifetimes, which would smooth peaks and dips, are left out.", "A reflectance is a flat surface's at normal incidence, and the colour is that of its mirror reflection in daylight. They and ε are means over polarisations. The film is free-standing and has that mean ε, and the sunlight is AM1.5G. The sphere is far smaller than the wavelength, and a value for a range is a mean over photon energy. The dip is the lowest clear local minimum from 390 to 750 nm, and its place is only rough.", "The lowest plasmon is taken as the first energy at which ε₁ rises through zero with an ε₂ under 2, or under 5 if that zero is sharp. The strongest peak of energy loss can lie far higher."], "caution": "Some of these results are doubtful; see the notes after them.", "structure": {"cell": {"a": 8.112, "b": 4.097, "c": 13.651}, "sites": [["La", "2a", 0, 0, 0], ["La", "2b", 0.5, 0, 0.0102], ["La", "4c", 0.2398, 0, 0.6841], ["P", "2a", 0, 0, 0.3044], ["P", "4c", 0.2389, 0, 0.3745], ["O", "2a", 0, 0, 0.5901], ["O", "2b", 0.5, 0, 0.6017], ["O", "4c", 0.2522, 0, 0.0973]], "relaxed_in": "r²SCAN", "starting_structure": "a guess, made by putting other elements into another crystal's structure, and relaxing or resizing it with learned potentials"}, "values": {"unscreened_plasma_energy_of_free_electrons_eV": 1.57, "least_unscreened_plasma_energy_over_polarisations_eV": 0.21, "polarisation_of_plasmon_and_onset": "along b", "lowest_plasmon_eV": 1.12, "interband_onset_eV": 2.92, "width_of_clear_window_above_plasmon_eV": 1.8, "reflectance_percent": {"450 nm": 26, "550 nm": 22, "633 nm": 18, "650 nm": 21}, "permittivity_at_633_nm": {"ε1": 4.9, "ε2": 1.4}, "dip_in_reflectance": {"wavelength_nm": 620, "reflectance_percent": 17}, "interband_ε2": {"0.5 eV": 0.0, "0.75 eV": 0.1, "1 eV": 0.07, "1.25 eV": 0.07, "1.5 eV": 0.84, "2 eV": 0.92, "3 eV": 5.9, "5 eV": 5.4}, "colour_CIELAB": {"L*": 54, "a*": -2, "b*": -7, "C*": 8}, "sunlight_absorbed_by_an_opaque_piece_percent": 74, "daylight_through_a_10_nm_film_percent": 77, "width_of_hyperbolic_range_eV": 0.75, "absorption_of_a_small_sphere_in_water_um2_per_um3": {"400 to 700 nm": 3.3, "700 to 1350 nm": 2.5}, "mean_interband_ε2_from_800_to_2500_nm": 0.17}, "ground_state": {"method": "r²SCAN", "program": "dft", "energy_above_hull_meV_per_atom": 0, "magnetic_order": "none"}, "notes_on_the_results": {"notes": ["The free electrons' plasma energy is 1.57 eV (0.4 along a, 2.7 along b and 0.2 along c). The plasmon is given for light polarised along b, where the crystal conducts best. With the transitions between bands, the lowest plasmon lies at 1.12 eV, where that polarisation's ε₁ rises through zero and ε₂, with the free electrons' part, is 0.60. By axis, the lowest plasmons are: none under 8 eV (a zero at 3.48 eV is too damped) along a, 1.12 eV along b and none under 8 eV along c.", "Up to 8 eV, the mean ε₂ of the transitions between bands has local peaks of 5.7 at 1.7 eV, 7.1 at 3.2 eV, 5.3 at 3.9 eV and 7.7 at 6.3 eV. For light polarised along b, the ε₂ of the transitions between bands first reaches 1 at 2.92 eV. It stays under 1 from the plasmon up to 2.92 eV, which is a clear window of 1.80 eV.", "At 633 nm, depending on the polarisation, it reflects 20% along a, 13% along b and 20% along c, a contrast of 8 points by the unrounded values.", "Between 0.5 and 5 eV, a small sphere of it in water absorbs with its most prominent peak at 0.89 eV, where its cross-section for each volume is 25 μm² per μm³ and ε is −3.3 + 1.2i for the polarisation that absorbs most. The sphere's plasmon needs ε₁ near −3.5 and a small ε₂.", "From 0.3 eV, the lowest energy that is looked at, to 1.05 eV the crystal is hyperbolic: ε₁ is negative for one polarisation and positive for another, and in both larger in size than ε₂. The loss matters least at 0.59 eV, where ε is 9.9 + 0.08i along a, −14 + 3.5i along b and 6.1 + 0.04i along c. Its upper end is set by the negative ε₁, and just beyond it ε is −0.65 + 0.71i along b.", "Its free electrons move almost only along one direction. Such a metal often opens a gap by a Peierls distortion, which needs a larger cell or less symmetry than the relaxation allows. r²SCAN misplaces the f levels of La, so the transitions from or to them are unreliable."]}, "run_times": {"this_property": ["r²SCAN single point with independent-particle optics (11 atoms, 288 k-points, 113 empty bands): 66 min on 4 vCPUs (AMD EPYC)."]}}